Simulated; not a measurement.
{"formula": "Al4B6O15", "space_group": "R3", "property": "point defect", "of": {"defect": "Mg on Al's site", "site": ["Al", "3a", 0, 0, 0]}, "method": {"name": "HSE06 supercell at one k-point, with the atoms held where r²SCAN left them after a search in PBEsol, and corrected for its size", "program": "VASP 6.6.1, with our DFT code for the band gap and the permittivities, and pydefect 0.10.1 for the correction", "known_error": "Only two deep acceptors' levels were checked, which were 0.06 and 0.13 eV deeper than measured; it binds localised holes less deeply than our study in r²SCAN, by up to 2 eV in the widest gaps."}, "notes": ["Charges from +1 to −1 were calculated, in a supercell of 100 atoms whose images lie 10.9 Å apart. There, at one mean-value k-point, away from Γ, VASP relaxed eleven defect structures with PBEsol, and then, with r²SCAN, the best at each charge that the defect held. A relaxation stops, often at its first step in the second functional, once it is predicted to gain under 4 meV more in the first or 8 meV in the second, and that gain is counted. One that runs out of steps may have up to 50 meV left. The size correction (after Kumagai and Oba) uses a static permittivity of 5.2 to 6.0 by axis. Of two sites it is on the one that is lowest at a charge of −1, by 0.14 eV in PBEsol. Its other charges were started only there, and on another site its levels may differ.", "Only the nearest neighbours are listed, so longer bonds may be left out.", "The remaining notes are on the crystal's structure and ground state.", "The gap in r²SCAN is typically 20 to 30% too narrow, by our tests."], "caution": "Some of these results are doubtful; see the notes after them.", "structure": {"cell": {"a": 11.44, "c": 6.48}, "sites": [["Al", "3a", 0, 0, 0], ["Al", "9b", 0.0243, 0.7675, 0.0578], ["B", "9b", 0.185, 0.0422, 0.3136], ["B", "9b", 0.1968, 0.1356, 0.6579], ["O", "9b", 0.0578, 0.155, 0.1805], ["O", "9b", 0.0702, 0.6844, 0.2594], ["O", "9b", 0.1549, 0.1176, 0.8594], ["O", "9b", 0.1622, 0.0274, 0.5254], ["O", "9b", 0.1748, 0.7979, 0.8999]], "relaxed_in": "r²SCAN", "starting_structure": "a calculated one from the Materials Project"}, "values": {"host_band_gap_eV": 7.76, "stable_charges": [0, -1], "further_charges_may_be_stable": true, "transition_levels": [{"charges": "0/-1", "above_valence_band_eV": 0.78, "below_conduction_band_eV": 6.98}]}, "ground_state": {"method": "r²SCAN", "program": "our DFT code", "energy_above_hull_meV_per_atom": 0, "magnetic_order": "none"}, "notes_on_the_results": {"notes": ["VASP then ran HSE06 on two of the defect's structures and on the perfect cell, with the atoms held. Those are the states that were stable in r²SCAN or might become so, and the hybrid hasn't tested any other charge. The valence-band top is the perfect cell's highest level, moved by r²SCAN's step from its k-point to the true top, and the gap of 7.8 eV is HSE06's by our DFT code.", "As the Fermi level rises through the gap, the defect's charge goes from 0 to −1. (0/−1) lies 0.78 eV above the valence-band top and 6.98 eV below the conduction-band bottom. No positive state was found to be stable in the gap (but no starting structure put a second hole into the first one's distortion).", "Counting from the valence-band top, the study from r²SCAN's energies, in the same gap, has (0/−1) at 1.89 eV. That study's energy at a charge of 0 isn't plain r²SCAN's, whose self-interaction tends to spread a carrier. The trapped hole's energy is taken from its orbital, as calculated in the same structure without that carrier.", "At a charge of −1, it has 6 O at 1.94 to 2.09 Å, where Al had 6 O at 1.84 to 1.94 Å. At a charge of 0, with one unpaired electron and 76% of the atoms' spin on one O, it has 6 O at 1.90 to 2.26 Å, where Al had 6 O at 1.84 to 1.94 Å.", "With self-interaction taken out, the study in r²SCAN traps a hole 1.89 eV from the valence-band top, at a charge of 0. Methods can differ by half an eV or more on such a carrier, even on one structure.", "HSE06 often makes so wide a gap too narrow, by a few tenths of an eV or, in the widest, by over 2 eV, so levels may lie further from one edge or both than is given, and one just inside the true gap may be missed."]}, "run_times": {"this_property": ["Our DFT code, r²SCAN single point (25 atoms, 54 k-points): 15 s on 4 vCPUs (AMD EPYC).", "Our DFT code, HSE06 single point (25 atoms, 3×3×3 k-mesh): 25 s on 16 vCPUs (AMD EPYC).", "Our DFT code, r²SCAN single point with band energies (25 atoms, 80 k-points, bands at 4 k-points): 16 s on 4 vCPUs (AMD EPYC).", "Our DFT code, r²SCAN DFPT Γ-point phonons, permittivity and Born charges with their ground state (25 atoms, 54 k-points, further k-points of its own for the field's response): 46 s on 16 vCPUs (AMD EPYC).", "pydefect, finite-size charge corrections, 19 runs: 2 to 3 s each on 4 vCPUs, summing to 45 s.", "Its runs, timed or not, include those on the perfect crystal, and the semilocal search for the defect's structures."]}}